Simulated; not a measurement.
{"title": "On fluorinated anatase TiO₂(101), with 10.3 F per nm², AlCl(CH₃)₂ hands one CH₃ to one Ti atom, and leaves with one of the surface's halogen atoms", "sort": "barrier of a ligand exchange", "process": "A model of a step in thermal atomic layer etching. Materials and reagents are varied systematically, so this pair needn't be a known or workable etch.", "equation": "F* + AlCl(CH₃)₂ → CH₃* + AlFCl(CH₃)", "notation": "A star marks what is bound to the surface. Each gas is the one written molecule, though some would condense or form dimers, as those of Al and Ga do strongly.", "surface": "fluorinated anatase TiO₂(101), with 10.3 F per nm². The reacting atom is one of the top Ti atoms, chosen for its bonds to F. It starts with 4 O and 2 F as neighbours, of which 1 F is terminal. Only paths that hand the ligand to that atom were searched.", "series": [{"series": "On fluorides and fluorinated surfaces, AlCl(CH₃)₂ hands one CH₃ to a metal atom, and leaves with one of the surface's halogen atoms", "what_changes": "the surface", "here": "fluorinated anatase TiO₂(101), with 10.3 F per nm²"}, {"series": "On fluorinated anatase TiO₂(101), with 10.3 F per nm², a reagent hands one CH₃ to one Ti atom, and leaves with one of the surface's halogen atoms", "what_changes": "the reagent", "here": "AlCl(CH₃)₂"}, {"series": "On fluorinated anatase TiO₂(101), with 10.3 F per nm², a compound of Al hands one CH₃ to one Ti atom, and leaves with one of the surface's halogen atoms", "what_changes": "the ligands that stay", "here": "AlCl(CH₃)₂"}, {"series": "On fluorinated anatase TiO₂(101), with 10.3 F per nm², AlCl(CH₃)₂ hands one CH₃ after another to one Ti atom", "what_changes": "the number that the atom has already", "here": 0}], "method": {"slab": "The slab was cut from the bulk crystal, with 4 corrugated layers, of which the lowest is held. Some of the top layer's O were each exchanged for two F, at places that were sought with the learned potential PET-MAD and ranked in r²SCAN+rVV10. Its back has the same ending, which is held too. For this record DFT relaxed all but the 42 held atoms of the slab's 156 (Ti₄₈O₈₄F₂₄), in a periodic cell of 11.33 by 10.25 Å at 90° (1.16 nm²) that is 32.5 Å high.", "dft": "Plane-wave PAW DFT, with a cutoff of 570 eV (around which the plane waves fade out), a 2×2 mesh of k-points shifted from Γ by 0.5 and 0.5 of a step, Gaussian smearing of 0.02 eV and a dipole correction. Each gas is one molecule in a box, at the same cutoff. Structures were converged on r²SCAN+rVV10's own forces, to 0.03 eV/Å unless a doubt says otherwise, by our optimiser, in which a learned potential only chooses the next point. Each energy is then a single point with a search for lower electronic states, magnetic ones included. The values in HSE06-D3(BJ), rev-vdW-DF2 and RPBE are such single points on r²SCAN+rVV10's structures, and not those methods' own minima or saddles. RPBE has no dispersion term, so can put a state that dispersion binds, as it does a large adsorbed molecule, far too high.", "search": "Paths were searched with the potential PET-MAD (PET-MAD-S 1.6, learned from r²SCAN without spin), with D3(BJ) added. From 30 choices of reacting atoms it relaxed 241 poses with the bonds half made, tried to climb from 44 of them to saddles, and drove the bonds from 20 other starts, and found 20 paths, repeats included. The choices were of these sorts: Al goes to a terminal F of the same Ti atom; Al goes to a bridging F of the same Ti atom; Al goes to a terminal F that isn't bonded to that Ti atom; Al goes to a bridging F that isn't bonded to that Ti atom. 3 of the lowest paths were then tried in DFT. The record gives one that runs downhill from the gas if there is one, and otherwise the lowest, preferring those without side reactions. Each saddle has a negative curvature in DFT, and was followed down on both sides. A lower path, or another reaction altogether, may exist. Any barrier between the gas and the path's start wasn't searched for in DFT. Where a path's products lie above its saddle, it was ranked mostly by their energy in the potential. The potential also searched for deeper bound states, from about 30 starts in which the ligand had already passed.", "zero_point_terms": "They are harmonic, from the vibrations of 17 atoms at and around the reacting bonds, with all the others held.", "warnings": "The optimiser's points go through the program's interface for dynamics, which can warn of a trajectory's energy whenever the search jumps to an unrelated structure. A real change of electronic state at a given structure shows against its single point, and is then listed as a doubt."}, "known_errors": ["This sort missed our check against the temperatures at which chlorosilanes begin to exchange Cl for F on fluoride powders, which tests only an order. Over 14 cases, the path's highest point over the free reagent in r²SCAN+rVV10 put 16 of 22 like pairs (73%) in the measured order, where the mark was 75% and chance gives 50%. No other reagent or sort of surface was tested. Si(CH₃)₄, which doesn't react, lay above SiCl₄ on 5 of the 5 fluorides that have both values, where the mark was 5 of 6. No single step's measured barrier was found.", "A search with twice the effort and another seed led DFT to a highest saddle or a product over 0.1 eV lower in 8 of 28 repeated cases (by up to 1.19 eV), and to another sort of outcome in 3. On bare oxides alone, it found a lower one in 4 of 7. A finer k-mesh changed 14 cases' energies by 0.003 eV on average (0.4% of their mean size), and by at most 0.01.", "Molecules and crystals passed our check of the changes between like cases, against measured or tabulated enthalpies, which include the vibrations that these energies lack. r²SCAN+rVV10's mean errors, with their shares of the enthalpies' mean size, were 0.17 eV (5%) for 19 sublimations of halides, 0.10 eV (9%) for 13 gaseous dimers and adducts, 0.31 eV (33%) for 9 gas reactions that each exchange two to four F for Cl (half of it from InF₃ alone) and 0.33 eV (35%) for 4 reactions that form gaseous acetylacetonates. In the first two groups its values mostly lie above the enthalpies. On r²SCAN+rVV10's structures the four shares were 4, 8, 50 and 52% in HSE06-D3(BJ); 11, 10, 39 and 46% in rev-vdW-DF2; 43, 42, 41 and 53% in RPBE; 4, 5, 35 and 24% in ωB97M-V.", "Energies are electronic ones, extrapolated to no smearing, with no zero-point, thermal or entropy terms and no spin–orbit coupling. They hold for this slab and coverage, and the slab's size wasn't varied for this case."], "doubts": ["Some of these results are doubtful; see the notes after them."], "reacting_bonds": {"site_and_mechanism": "Al goes to a terminal F of the same Ti atom", "bonds_to_form": ["C159–Ti144", "Al157–F156"], "bonds_to_break": ["Al157–C159"], "bonds_free_to_break_or_stay": ["F156–Ti144"]}, "outcome": "One saddle was found on the path. This path's largest rise is from the path's end to the products apart. Off this path, a larger rise is the leaving molecule's desorption (with any later settling of the surface), after the exchange, from the most strongly bound state that a separate search found.", "values": [{"quantity": "barrier", "definition": "The energy of the saddle less that of the path's start.", "eV": {"r²SCAN+rVV10": 0.61, "HSE06-D3(BJ)": 0.46, "rev-vdW-DF2": 0.7, "RPBE": 1.04}, "agreement": "The slab's 3 methods with dispersion span 0.24 eV, or 39% of r²SCAN+rVV10's value.", "zero_point_term_to_add_eV": {"r²SCAN+rVV10": 0.08}}, {"quantity": "saddle's energy from the gas", "definition": "The energy of the saddle less that of the reactants apart. It's negative where the saddle lies below the gas's level.", "eV": {"r²SCAN+rVV10": -0.21, "HSE06-D3(BJ)": -0.25, "rev-vdW-DF2": 0.01, "RPBE": 1.04}, "agreement": "The slab's 3 methods with dispersion lie on both sides of zero, and span 0.26 eV, or 124% of r²SCAN+rVV10's value. RPBE, without dispersion, has the opposite sign to r²SCAN+rVV10.", "zero_point_term_to_add_eV": {"r²SCAN+rVV10": 0.08}}, {"quantity": "reverse barrier", "definition": "The energy of the saddle less that of the path's end.", "eV": {"r²SCAN+rVV10": 0.62, "HSE06-D3(BJ)": 0.59, "rev-vdW-DF2": 0.51, "RPBE": 0.3}, "agreement": "The slab's 3 methods with dispersion span 0.11 eV, or 18% of r²SCAN+rVV10's value.", "zero_point_term_to_add_eV": {"r²SCAN+rVV10": -0.02}}, {"quantity": "largest rise", "definition": "Each method's own largest rise from one state to a later one, between the reactants and the products, among the path's states that it calculated. In r²SCAN+rVV10 it's from the path's end to the products apart.", "eV": {"r²SCAN+rVV10": 0.82, "HSE06-D3(BJ)": 0.72, "rev-vdW-DF2": 0.71, "RPBE": 1.04}, "agreement": "The slab's 3 methods with dispersion span 0.11 eV, or 13% of r²SCAN+rVV10's value.", "zero_point_term_to_add_eV": {"r²SCAN+rVV10": -0.1}}, {"quantity": "adsorption energy", "definition": "The energy of the path's start less that of the reactants apart. It's negative where the gas binds. That state is a chemically bound adduct, with Al157–F156 formed. Only places near the reacting sites were searched.", "eV": {"r²SCAN+rVV10": -0.81, "HSE06-D3(BJ)": -0.71, "rev-vdW-DF2": -0.69, "RPBE": 0.0}, "agreement": "The slab's 3 methods with dispersion agree on the sign, and span 0.12 eV, or 15% of r²SCAN+rVV10's value.", "zero_point_term_to_add_eV": {"r²SCAN+rVV10": 0.0}}, {"quantity": "reaction energy", "definition": "The energy of the products apart less that of the reactants apart. It's negative where the step releases energy. The surface after was relaxed from this path's end, and may not be in its lowest form.", "eV": {"r²SCAN+rVV10": -0.01, "HSE06-D3(BJ)": -0.12, "rev-vdW-DF2": 0.02, "RPBE": 0.2}, "agreement": "The slab's 3 methods with dispersion lie on both sides of zero, and span 0.14 eV.", "zero_point_term_to_add_eV": {"r²SCAN+rVV10": -0.01}}, {"quantity": "reaction energy before anything leaves", "definition": "The energy of the path's end less that of the reactants apart.", "eV": {"r²SCAN+rVV10": -0.82, "HSE06-D3(BJ)": -0.84, "rev-vdW-DF2": -0.49, "RPBE": 0.74}, "agreement": "The slab's 3 methods with dispersion agree on the sign, and span 0.35 eV, or 43% of r²SCAN+rVV10's value. RPBE, without dispersion, has the opposite sign to r²SCAN+rVV10.", "zero_point_term_to_add_eV": {"r²SCAN+rVV10": 0.09}}, {"quantity": "desorption energy of what leaves", "definition": "The energy of the products apart less that of the path's end. It includes the surface's relaxation afterwards, and no barrier to it was searched for.", "eV": {"r²SCAN+rVV10": 0.82, "HSE06-D3(BJ)": 0.72, "rev-vdW-DF2": 0.52, "RPBE": -0.55}, "agreement": "The slab's 3 methods with dispersion agree on the sign, and span 0.30 eV, or 37% of r²SCAN+rVV10's value. RPBE, without dispersion, has the opposite sign to r²SCAN+rVV10.", "zero_point_term_to_add_eV": {"r²SCAN+rVV10": -0.1}}, {"quantity": "energy of the deepest bound state that a separate search found", "definition": "From the reactants apart. The potential proposed it, and DFT relaxed it. The way into it wasn't calculated. In it the exchange is done, and the molecule that is to leave is still adsorbed. It has the bonds Ti144–C159 2.03, F151–Al157 1.88, F156–Al157 1.68, Al157–Cl158 2.11 and Al157–C163 1.93 Å.", "eV": {"r²SCAN+rVV10": -0.98, "HSE06-D3(BJ)": -1.09, "rev-vdW-DF2": -0.69, "RPBE": 0.17}, "agreement": "The slab's 3 methods with dispersion agree on the sign, and span 0.40 eV, or 41% of r²SCAN+rVV10's value. RPBE, without dispersion, has the opposite sign to r²SCAN+rVV10."}, {"quantity": "rise from that state", "definition": "The energy of the leaving gas and the surface after the step, less that state's. It is the leaving molecule's desorption (with any later settling of the surface), after the exchange, from the most strongly bound state that a separate search found. It matters only if the molecule reaches that state. The other values count from the path's own states.", "eV": {"r²SCAN+rVV10": 0.97, "HSE06-D3(BJ)": 0.97, "rev-vdW-DF2": 0.72, "RPBE": 0.02}, "agreement": "The slab's 3 methods with dispersion span 0.25 eV, or 26% of r²SCAN+rVV10's value."}], "rate_constants": {"about": "log₁₀ of rates in s⁻¹ over one saddle at one site, by harmonic transition-state theory. Each takes its method's energies, and r²SCAN+rVV10's quantum vibrations of the atoms that the zero-point terms cover, with those under 50 cm⁻¹ raised to that. The spread is that of the methods with dispersion. It isn't the whole error, since tunnelling, other paths, anharmonic motion and the other atoms' entropy are left out. None is given where a barrier is too low for the theory, or from a molecule that the method binds by under 3kT. They haven't been checked against measurements, and aren't rates of growth or etching.", "tables": [{"of": "From the gas over the saddle. It's for a free site and an ideal gas at 1 Torr, and holds while adsorbed molecules mostly desorb again. None is given where they would mostly fill the site. The products lie above this saddle, so the whole step can be far slower.", "rates": [{"celsius": 150, "log10_per_second": {"r²SCAN+rVV10": 0.3, "HSE06-D3(BJ)": 0.9, "rev-vdW-DF2": -2.3, "RPBE": -14.6}, "spread_in_decades": 3.2}, {"celsius": 250, "log10_per_second": {"r²SCAN+rVV10": 0.1, "HSE06-D3(BJ)": 0.5, "rev-vdW-DF2": -2.0, "RPBE": -12.0}, "spread_in_decades": 2.5}, {"celsius": 350, "log10_per_second": {"r²SCAN+rVV10": -0.1, "HSE06-D3(BJ)": 0.3, "rev-vdW-DF2": -1.9, "RPBE": -10.2}, "spread_in_decades": 2.2}]}, {"of": "From the path's start over the saddle. The molecule can desorb instead, so this doesn't rank gases by how readily they react. The products lie above this saddle, so the whole step can be far slower.", "rates": [{"celsius": 150, "log10_per_second": {"r²SCAN+rVV10": 3.1, "HSE06-D3(BJ)": 4.9, "rev-vdW-DF2": 2.0, "RPBE": null}, "spread_in_decades": 2.9}, {"celsius": 250, "log10_per_second": {"r²SCAN+rVV10": 4.6, "HSE06-D3(BJ)": 6.0, "rev-vdW-DF2": 3.6, "RPBE": null}, "spread_in_decades": 2.4}, {"celsius": 350, "log10_per_second": {"r²SCAN+rVV10": 5.5, "HSE06-D3(BJ)": 6.8, "rev-vdW-DF2": 4.8, "RPBE": null}, "spread_in_decades": 2.0}]}, {"of": "Backwards from the path's end over the saddle. The molecule can desorb instead, so this doesn't rank gases by how readily they react.", "rates": [{"celsius": 150, "log10_per_second": {"r²SCAN+rVV10": 6.0, "HSE06-D3(BJ)": 6.4, "rev-vdW-DF2": 7.4, "RPBE": null}, "spread_in_decades": 1.4}, {"celsius": 250, "log10_per_second": {"r²SCAN+rVV10": 7.4, "HSE06-D3(BJ)": 7.7, "rev-vdW-DF2": 8.5, "RPBE": null}, "spread_in_decades": 1.1}, {"celsius": 350, "log10_per_second": {"r²SCAN+rVV10": 8.4, "HSE06-D3(BJ)": 8.6, "rev-vdW-DF2": 9.3, "RPBE": null}, "spread_in_decades": 0.9}]}]}, "notes": ["Where two minima follow each other on the path, the saddle between them wasn't located. They can differ in conformation or in bonding.", "The bond Al157–F156 is already made at the path's start, so the reagent is chemically bound there, and any barrier to that bond's forming is unknown.", "HSE06-D3(BJ)'s values are less sure, since the program warned of the path's start (gap may close)."], "states": {"about": "All of these are r²SCAN+rVV10's, unless a key names another method. An atom's number is its place in the cell, and a bonded neighbour is any atom within about 1.3 times the sum of the covalent radii, which at a saddle can be a mere contact. Energies count from the surface before the step, with any arriving gas far away. An imaginary wavenumber is from DFT's curvature along a direction that the optimiser's model gave, so its size is a lower limit. Stiff vibrations are the harmonic ones above 1300 cm⁻¹, of the atoms around the reacting bonds alone. Atoms' moments are Hirshfeld's. A slab's gap and edges are those of the whole thin slab at its k-points, surface states and underside included, so they aren't the material's own. Those points omit Γ, so they can overstate even the slab's gap, and serve only to compare states. Where a molecule has no bound empty level, its LUMO is a state of its box. The dipole is the whole cell's, and is positive where its positive end is on top.", "in_order": [{"state": "the surface before the step", "is": "a minimum", "lengths_Å": {"F156–Ti144": 1.75}, "bonded_neighbours_Å": {"Ti144": "F156 1.75, F150 1.99, O138 1.93, O137 1.93, O131 1.97, O118 2.07", "F156": "Ti144 1.75"}, "bader_charges_e": {"Ti144": 2.42, "F156": -0.57}, "gap_eV": {"r²SCAN+rVV10": 2.98, "HSE06-D3(BJ)": 4.13}, "band_edges_from_the_vacuum_eV": {"r²SCAN+rVV10": {"highest_filled": -9.61, "lowest_empty": -6.63}, "HSE06-D3(BJ)": {"highest_filled": -10.48, "lowest_empty": -6.35}}, "dipole_e_Å": -0.02}, {"state": "the arriving gas", "is": "a molecule of AlC₂H₆Cl", "lengths_Å": {"Al157–C159": 1.94}, "bonded_neighbours_Å": {"Al157": "C163 1.94, C159 1.94, Cl158 2.11", "C159": "H160 1.09, H162 1.09, H161 1.09, Al157 1.94"}, "bader_charges_e": {"Al157": 2.36, "C159": -0.77}, "homo_lumo_gap_eV": {"r²SCAN+rVV10": 5.82, "HSE06-D3(BJ)": 6.49}}, {"state": "the path's start", "is": "a minimum", "energy_eV": -0.81, "lengths_Å": {"C159–Ti144": 4.31, "Al157–F156": 1.88, "Al157–C159": 1.97, "F156–Ti144": 1.9}, "bonded_neighbours_Å": {"Ti144": "F156 1.90, F150 2.00, O118 1.92, O138 1.92, O137 1.92, O131 1.93", "F156": "Al157 1.88, Ti144 1.90", "Al157": "F156 1.88, C163 1.96, C159 1.97, Cl158 2.14", "C159": "H160 1.09, H161 1.09, H162 1.09, Al157 1.97"}, "bader_charges_e": {"Ti144": 2.42, "F156": -0.78, "Al157": 2.42, "C159": -0.69, "sum over the atoms from the gas": 0.3}, "moments_muB": {"cell": -0.02, "Ti144": 0.01}, "gap_eV": {"r²SCAN+rVV10": 0.02, "HSE06-D3(BJ)": 0.04}, "dipole_e_Å": 0.03}, {"state": "intermediate 1", "is": "a minimum", "energy_eV": -0.35, "lengths_Å": {"C159–Ti144": 2.38, "Al157–F156": 1.77, "Al157–C159": 2.11, "F156–Ti144": 1.99}}, {"state": "the saddle", "is": "a saddle", "energy_eV": -0.21, "lengths_Å": {"C159–Ti144": 2.13, "Al157–F156": 1.7, "Al157–C159": 2.99, "F156–Ti144": 2.16}, "angles_deg": {"Al157–C159–Ti144": 89, "F156–Ti144–C159": 71, "C159–Al157–F156": 57, "Ti144–F156–Al157": 142}, "imaginary_wavenumber_per_cm": 24, "bonded_neighbours_Å": {"Ti144": "O138 1.91, O137 2.06, O131 2.06, O118 2.12, F150 2.01, F156 2.16, C159 2.13", "F156": "Al157 1.70, Ti144 2.16", "Al157": "F156 1.70, C163 1.91, Cl158 2.07", "C159": "H160 1.09, H162 1.09, H161 1.10, Ti144 2.13"}, "bader_charges_e": {"Ti144": 2.25, "F156": -0.86, "Al157": 2.43, "C159": -0.32}, "gap_eV": {"r²SCAN+rVV10": 1.76, "HSE06-D3(BJ)": 2.8}, "dipole_e_Å": 0.54}, {"state": "the path's end", "is": "a minimum", "energy_eV": -0.82, "lengths_Å": {"C159–Ti144": 2.09, "Al157–F156": 1.76, "Al157–C159": 3.94, "F156–Ti144": 2.09}, "bonded_neighbours_Å": {"Ti144": "O138 1.93, O131 2.07, O137 2.09, O118 2.28, F150 2.00, F156 2.09, C159 2.09", "F156": "Al157 1.76, Ti144 2.09", "Al157": "F156 1.76, F149 1.86, C163 1.92, Cl158 2.09", "C159": "H162 1.09, H160 1.09, H161 1.09, Ti144 2.09"}, "bader_charges_e": {"Ti144": 2.23, "F156": -0.85, "Al157": 2.49, "C159": -0.3}, "gap_eV": {"r²SCAN+rVV10": 1.47, "HSE06-D3(BJ)": 2.43}, "dipole_e_Å": 0.12, "other_bonds_since_the_reactants": "F149–Al157 formed"}, {"state": "the surface after the step", "is": "a minimum", "lengths_Å": {"C159–Ti144": 2.05}, "stiff_vibrations_per_cm": [1385, 1399, 3005, 3104, 3125], "bonded_neighbours_Å": {"Ti144": "O138 1.93, O137 1.93, O131 1.96, O118 2.10, F150 2.04, C159 2.05", "C159": "H162 1.09, H160 1.09, H161 1.10, Ti144 2.05"}, "bader_charges_e": {"Ti144": 2.25, "C159": -0.41}, "gap_eV": {"r²SCAN+rVV10": 1.62, "HSE06-D3(BJ)": 2.68}, "band_edges_from_the_vacuum_eV": {"r²SCAN+rVV10": {"highest_filled": -7.94, "lowest_empty": -6.32}, "HSE06-D3(BJ)": {"highest_filled": -8.69, "lowest_empty": -6.01}}, "dipole_e_Å": 0.19}, {"state": "the leaving gas", "is": "a molecule of AlCH₃ClF", "lengths_Å": {"Al157–F156": 1.64}, "stiff_vibrations_per_cm": [1444, 1445, 3031, 3103, 3123], "bonded_neighbours_Å": {"F156": "Al157 1.64", "Al157": "F156 1.64, C163 1.92, Cl158 2.09"}, "bader_charges_e": {"F156": -0.89, "Al157": 2.44}, "homo_lumo_gap_eV": {"r²SCAN+rVV10": 6.9, "HSE06-D3(BJ)": 7.41}}]}, "structures": {"about": "Positions in Å of the reacting groups and the atoms that hold them, with the vacuum along +z. The minima and saddles are r²SCAN+rVV10's. The slab is periodic in its plane, so two bonded atoms may be printed a cell apart.", "the path's start": "O118 7.56 7.30 17.61; O131 7.54 4.41 18.48; O137 9.43 5.88 19.08; O138 5.65 5.88 19.04; Ti144 7.54 6.21 19.18; F149 9.41 2.96 19.91; F150 7.45 8.08 19.88; F156 7.51 5.79 21.04; Al157 7.72 6.51 22.76; Cl158 9.38 7.82 22.41; C159 6.00 7.43 23.02; H160 5.17 6.72 23.02; H161 6.01 7.96 23.98; H162 5.85 8.17 22.23; C163 8.15 4.91 23.81; H164 9.04 4.44 23.40; H165 8.34 5.18 24.85; H166 7.32 4.19 23.79", "the saddle": "O118 7.44 7.33 17.66; O131 7.52 4.37 18.59; O137 9.42 5.94 18.94; O138 5.63 5.87 19.01; Ti144 7.45 6.23 19.47; F149 9.50 2.95 19.90; F150 7.92 8.14 19.88; F156 8.36 5.00 20.99; Al157 8.20 4.51 22.61; Cl158 9.27 5.69 23.92; C159 6.56 6.67 21.36; H160 5.82 7.47 21.24; H161 6.05 5.78 21.75; H162 7.35 7.03 22.02; C163 7.21 2.91 22.94; H164 7.72 2.06 22.48; H165 7.10 2.71 24.00; H166 6.21 2.96 22.49", "the path's end": "O118 7.44 7.32 17.64; O131 7.52 4.35 18.65; O137 9.43 5.96 18.95; O138 5.64 5.86 19.06; Ti144 7.46 6.18 19.62; F149 9.35 2.97 20.04; F150 7.87 8.12 19.90; F156 8.45 5.05 21.08; Al157 8.92 3.50 21.77; Cl158 10.79 3.48 22.70; C159 6.55 6.62 21.44; H160 5.81 7.41 21.29; H161 6.08 5.71 21.82; H162 7.34 6.97 22.11; C163 7.41 2.66 22.61; H164 7.47 1.57 22.58; H165 7.43 2.94 23.66; H166 6.44 2.95 22.21", "the deeper bound state": "O118 7.50 7.34 17.58; O131 7.54 4.34 18.56; O137 9.43 5.86 19.04; O138 5.65 5.85 19.11; Ti144 7.55 6.13 19.39; F150 7.72 8.06 19.88; F151 5.72 10.81 21.05; F156 5.59 8.16 21.41; Al157 5.68 9.51 22.41; Cl158 3.82 9.95 23.30; C159 7.61 5.73 21.38; H160 6.73 6.20 21.81; H161 7.59 4.64 21.50; H162 8.52 6.15 21.81; C163 7.34 9.71 23.38; H164 7.35 9.06 24.25; H165 8.20 9.46 22.77; H166 7.48 10.73 23.75"}, "notes_on_the_results": {"doubts": ["Intermediate 1 lies 0.46 eV above the path's start. No path up to it was converged, so a higher saddle may lie there.", "A lower electronic state turned up at the path's start, and was relaxed there. The path itself was followed in a higher one.", "In the path's start the gap has closed, or nearly, so electrons have probably moved in a way that this functional and cell describe poorly."]}, "run_times": ["search for a molecule's low forms with the learned potential OrbMol-v2, 2 runs (7 to 10 atoms): 16 to 21 s each on 8 vCPUs (AMD EPYC).", "search for the step's paths with the learned potential PET-MAD and D3(BJ) (166 atoms): 11,934 s on 16 vCPUs (AMD EPYC).", "r²SCAN+rVV10 relaxation, with the learned potential PET-MAD choosing the steps, 9 runs (156 to 166 atoms): 208 to 440 s each on 16 vCPUs (AMD EPYC, Intel Xeon).", "r²SCAN+rVV10 single point, with a search for lower electronic states, 13 runs (156 to 166 atoms): 575 to 3,700 s each on 16 vCPUs (AMD EPYC, Intel Xeon, Intel Xeon 6975P-C).", "r²SCAN+rVV10 relaxation of a molecule in the DFT code, with the learned potential PET-MAD choosing the steps, 3 runs (7 to 10 atoms): 19 to 41 s each on 8 vCPUs (AMD EPYC).", "r²SCAN+rVV10 single point of a molecule in the DFT code, with a search for lower electronic states, 5 runs (7 to 10 atoms): 25 to 54 s each on 8 vCPUs (AMD EPYC).", "r²SCAN+rVV10 search for saddles and their ends in the DFT code, with the learned potential PET-MAD choosing the steps (166 atoms): 4,915 s on 16 vCPUs (AMD EPYC).", "r²SCAN+rVV10 relaxation, with the learned potential PET-MAD choosing the steps, 3 runs (166 atoms): 1,038 to 2,719 s each on 32 vCPUs (AMD EPYC, Intel Xeon).", "r²SCAN+rVV10 single point, with a search for lower electronic states, 3 runs (166 atoms): 1,055 to 1,196 s each on 32 vCPUs (Intel Xeon).", "rev-vdW-DF2 single point of a molecule in the DFT code, with a search for lower electronic states, 4 runs (7 to 10 atoms): 18 to 53 s each on 8 vCPUs (AMD EPYC, Intel Xeon).", "RPBE single point of a molecule in the DFT code, with a search for lower electronic states, 4 runs (7 to 10 atoms): 11 to 24 s each on 8 vCPUs (AMD EPYC).", "HSE06-D3(BJ) single point of a molecule in the DFT code, with a search for lower electronic states, 4 runs (7 to 10 atoms): 32 to 43 s each on 8 vCPUs (AMD EPYC).", "rev-vdW-DF2 single point, with a search for lower electronic states, 4 runs (156 to 166 atoms): 165 to 686 s each on 16 vCPUs (AMD EPYC, Intel Xeon).", "RPBE single point, with a search for lower electronic states, 4 runs (156 to 166 atoms): 154 to 823 s each on 16 vCPUs (AMD EPYC, Intel Xeon).", "HSE06-D3(BJ) single point, with a search for lower electronic states, 3 runs (156 to 159 atoms): 40 to 53 s each on one H200.", "rev-vdW-DF2 single points on 4 structures in the DFT code, with a search for lower electronic states (166 atoms): 2,026 s on 32 vCPUs (Intel Xeon).", "RPBE single points on 4 structures in the DFT code, with a search for lower electronic states (166 atoms): 872 s on 32 vCPUs (AMD EPYC).", "HSE06-D3(BJ) single points on 4 structures in the DFT code, with a search for lower electronic states (166 atoms): 265 s on one H100.", "r²SCAN+rVV10 force constants by finite differences in the DFT code, 4 runs (156 to 166 atoms): 1,756 to 4,265 s each on 16 vCPUs (AMD EPYC, Intel Xeon).", "r²SCAN+rVV10 force constants by finite differences in the DFT code, 2 runs (7 to 10 atoms): 241 to 273 s each on 8 vCPUs (AMD EPYC).", "r²SCAN+rVV10 force constants by finite differences in the DFT code (166 atoms): 13,829 s on 32 vCPUs (Intel Xeon).", "search for bound states with the learned potential PET-MAD and D3(BJ) (166 atoms): 403 s on 16 vCPUs (Intel Xeon).", "HSE06-D3(BJ) single point, with a search for lower electronic states (166 atoms): 59 s on one H100.", "ωB97M-V single point, with a search for lower electronic states, 2 runs (156 to 159 atoms): 125 to 174 s each on one H200.", "search for low forms with the learned potential PET-MAD and D3(BJ) (159 atoms): 1,476 s on 16 vCPUs (AMD EPYC).", "r²SCAN+rVV10 relaxation of a molecule in the DFT code, with the learned potential OrbMol-v2 choosing the steps, 2 runs (7 to 10 atoms): 19 to 20 s each on 16 vCPUs (AMD EPYC).", "a run of the DFT code that needed more memory, 2 runs (7 to 10 atoms): 33 to 47 s each on 8 vCPUs (AMD EPYC).", "ωB97M-V single point of a molecule in the DFT code, with a search for lower electronic states, 2 runs (7 to 10 atoms): 16 to 17 s each on one H200."]}